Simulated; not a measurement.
{"formula": "Y4Ni2Zn3", "space_group": "P2/m", "property": "electric field gradients and quadrupole couplings", "method": {"name": "r²SCAN", "program": "our DFT code", "known_error": "In our tests on 74 crystals, 83 quadrupole couplings of various elements lay typically 10% from the measured ones, and within 25% four times in five, though small ones can be far off."}, "notes": ["The gradients are for atoms at rest. Vzz is the tensor's principal value of largest size. A coupling is the size of eQVzz/h, for the isotope's tabulated quadrupole moment Q (Stone, IAEA, INDC(NDS)-0833, 2021). A site's number counts its element's sites in the structure's order.", "The gradient at Ni is less sure than the known error says. In our repeats of gradients over 0.3 × 10²¹ V/m² that passed our other checks, our DFT code's and VASP's sizes differed by over a quarter at 17 of 48 sites of Ni and 12 of 44 of Ir, against 4% of all others."], "caution": "Some of these results are doubtful; see the notes after them.", "values": {"sites": {"Y1": {"Vzz_1e21_V_per_m2": 4.39, "asymmetry": 0.91}, "Y2": {"Vzz_1e21_V_per_m2": 2.1, "asymmetry": 0.24}, "Ni": {"Vzz_1e21_V_per_m2": 5.62, "asymmetry": 0.54, "isotope": "61Ni", "quadrupole_coupling_size_MHz": 22.0, "highest_NQR_line_MHz": 11.5}, "Zn1": {"Vzz_1e21_V_per_m2": -5.14, "asymmetry": 0.05, "Vzz_axis": "at 12° to its shortest bond (to Ni)", "isotope": "67Zn", "quadrupole_coupling_size_MHz": 15.2, "highest_NQR_line_MHz": 4.55}, "Zn2": {"Vzz_1e21_V_per_m2": 3.29, "asymmetry": 0.2, "Vzz_axis": "along b", "isotope": "67Zn", "quadrupole_coupling_size_MHz": 9.7, "highest_NQR_line_MHz": 2.89}}}, "structure": {"cell": {"a": 7.039, "b": 3.574, "c": 7.627, "beta": 105.55}, "sites": [["Y", "2m", 0.078, 0, 0.7191], ["Y", "2m", 0.3915, 0, 0.2064], ["Ni", "2n", 0.3405, 0.5, 0.8947], ["Zn", "1b", 0, 0.5, 0], ["Zn", "2n", 0.3075, 0.5, 0.5214]], "relaxed_in": "r²SCAN", "starting_structure": "a calculated one, made by putting other elements into a structure from the Materials Project or the Crystallography Open Database and relaxing it with the learned potential PET-OMat"}, "ground_state": {"method": "r²SCAN", "program": "our DFT code", "energy_above_hull_meV_per_atom": 28, "magnetic_order": "none"}, "notes_on_the_results": {"notes": ["At Y1, Y2 and Ni, a coarser mesh of k-points may change the gradient by up to a quarter, or by 0.04 × 10²¹ V/m² where it is small.", "Where the asymmetry is near 1, Vzz's sign and axis say little."]}, "run_times": {"this_property": ["Our DFT code, r²SCAN single point with electric field gradients, 2 runs (9 atoms): 25 s (972 k-points) and 36 s (2,160 k-points) on 16 vCPUs (AMD EPYC)."]}}